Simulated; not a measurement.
{"formula": "ZrRuAl5", "space_group": "P4/mmm", "property": "optical response and colour of a metal", "method": {"name": "r²SCAN", "program": "dft", "known_error": "In our tests on 21 metals, its reflectance near 633 nm missed the measured one by 4 percentage points in the median, but by 19 to 28 in copper, TiN and AuAl₂, and in an earlier test by 38 in VN."}, "notes": ["The spectrum is that of independent particles, without local fields or spin–orbit coupling. The free electrons' damping isn't calculated, but taken as 0.1 eV. The transitions between bands are smeared by 0.1 eV, and their lifetimes, which would smooth peaks and dips, are left out.", "A reflectance is a flat surface's at normal incidence, and the colour is that of its mirror reflection in daylight. They and ε are means over polarisations. The film is free-standing and has that mean ε, and the sunlight is AM1.5G. The sphere is far smaller than the wavelength, and a value for a range is a mean over photon energy.", "The lowest plasmon is taken as the first energy at which ε₁ rises through zero with an ε₂ under 2, or under 5 if that zero is sharp. The strongest peak of energy loss can lie far higher. Over 8 eV ε₁ often grazes zero, so the plasmon can be many eV wide, and another zero could have counted. Its energy hasn't been tested against measurement."], "structure": {"cell": {"a": 4.173, "c": 6.799}, "sites": [["Zr", "1a", 0, 0, 0], ["Ru", "1b", 0, 0, 0.5], ["Al", "1c", 0.5, 0.5, 0], ["Al", "4i", 0, 0.5, 0.3017]], "relaxed_in": "r²SCAN", "starting_structure": "a calculated one from the Alexandria database"}, "values": {"unscreened_plasma_energy_of_free_electrons_eV": 5.12, "least_unscreened_plasma_energy_over_polarisations_eV": 4.81, "polarisation_of_plasmon_and_onset": "none, as they are those of the mean ε", "lowest_plasmon_eV": 17.07, "interband_onset_eV": null, "reflectance_percent": {"450 nm": 43, "550 nm": 48, "633 nm": 54, "650 nm": 53}, "permittivity_at_633_nm": {"ε1": 0.81, "ε2": 21}, "interband_ε2": {"0.5 eV": 44, "0.75 eV": 17, "1 eV": 12, "1.25 eV": 14, "1.5 eV": 13, "2 eV": 19, "3 eV": 12, "5 eV": 10}, "colour_CIELAB": {"L*": 75, "a*": 3, "b*": 6, "C*": 7}, "sunlight_absorbed_by_an_opaque_piece_percent": 46, "daylight_through_a_10_nm_film_percent": 29, "width_of_hyperbolic_range_eV": 0.0, "absorption_of_a_small_sphere_in_water_um2_per_um3": {"400 to 700 nm": 16, "700 to 1350 nm": 8.1}, "mean_interband_ε2_from_800_to_2500_nm": 17}, "ground_state": {"method": "r²SCAN", "program": "dft", "energy_above_hull_meV_per_atom": 41, "magnetic_order": "none"}, "notes_on_the_results": {"notes": ["The free electrons' plasma energy is 5.12 eV (5.3 across c and 4.8 along c). The mean ε₁ first rises through zero at 1.39 eV, but with an ε₂ of 14 that is too damped to count as a plasmon. The lowest zero that is sharp, or has little loss, is the plasmon at 17.07 eV.", "Up to 8 eV, the mean ε₂ of the transitions between bands has a local peak of 21 at 1.9 eV. It is already over 1 at 0.3 eV, the lowest energy that is looked at, so no onset is given. A clear window, in which it stays under 1 just above the plasmon, is looked for only where the plasmon lies under 5 eV.", "At 633 nm, by axis, ε is −0.83 + 22i across c and 4.1 + 18i along c. Depending on the polarisation, it reflects 56% across c and 49% along c, a contrast of 7 points.", "Between 0.5 and 5 eV, a small sphere of it in water absorbs with its most prominent peak at 1.39 eV, where its cross-section for each volume is 10 μm² per μm³ and ε is −1.1 + 13i for the polarisation that absorbs most. By 5 eV that cross-section has risen further, to 47. The sphere's plasmon needs ε₁ near −3.5 and a small ε₂.", "From 4.23 eV to 5.56 eV, ε₁ is negative for one polarisation and positive for another, and that is the widest of several such stretches. But to count as hyperbolic it has to be larger in size than ε₂ in both, and no such range is 0.05 eV wide. Within that stretch it comes nearest at 4.97 eV, where ε is −1.3 + 10i across c and 1.4 + 11i along c."]}, "run_times": {"this_property": ["r²SCAN single point with independent-particle optics (7 atoms, 512 k-points, 69 bands, k·p interpolation between the k-points): 52 s on 4 vCPUs (AMD EPYC)."]}}